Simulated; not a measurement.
{"formula": "In2AlSb3", "space_group": "I-4m2", "property": "point defect", "of": {"defect": "interstitial In"}, "method": {"name": "HSE06 supercell at one k-point, with the atoms held where r²SCAN+rVV10 left them after a search in PBEsol, and corrected for its size", "program": "VASP 6.6.1, with our DFT code for the band gap and the permittivities, and pydefect 0.10.1 for the correction", "known_error": "This sort of defect wasn't checked systematically, but donors' levels deeper than 0.1 eV were 0.3 eV from measured ones on average, and anion vacancies' 0.5 eV."}, "notes": ["Charges from +3 to −3 were calculated, in a supercell of 54 atoms whose images lie 13.6 Å apart. There, at one mean-value k-point, away from Γ, VASP relaxed 18 defect structures with PBEsol, and then, with r²SCAN+rVV10, the best at each charge that the defect held. A relaxation stops, often at its first step in the second functional, once it is predicted to gain under 4 meV more in the first or 8 meV in the second, and that gain is counted. One that runs out of steps may have up to 50 meV left. The size correction (after Kumagai and Oba) uses a static permittivity of 14.4 to 14.7 by axis.", "Each charge's spin was chosen in PBEsol, at a k-point that splits degenerate levels, so a higher one may be the true one. Only its likeliest places were calculated, so a lower one may have been missed. Only the nearest neighbours are listed, so longer bonds may be left out.", "A shallow level's depth isn't the hybrid's own, since the model takes its mass and permittivity from the study in r²SCAN.", "The remaining notes are on the crystal's structure and ground state.", "Without spin–orbit coupling, a narrow gap in r²SCAN+rVV10 of a compound of Sb, Te, Hg or Tl can be too wide as well as too narrow.", "With spin–orbit coupling a gap in r²SCAN+rVV10 is usually too narrow, so it needn't be nearer the real one than the gap without."], "caution": "Some of these results are doubtful; see the notes after them.", "values": {"host_band_gap_eV": 0.94, "stable_charges": [1, 0], "transition_levels": [{"charges": "+1/0", "above_valence_band_eV": 0.94, "below_conduction_band_eV": 0.0, "kind": "shallow donor"}]}, "structure": {"cell": {"a": 4.519, "c": 19.214}, "sites": [["In", "4e", 0, 0, 0.3365], ["Al", "2a", 0, 0, 0], ["Sb", "2c", 0, 0.5, 0.25], ["Sb", "4f", 0, 0.5, 0.5762]], "relaxed_in": "r²SCAN+rVV10", "starting_structure": "a calculated one, made by putting other elements into a structure from the Materials Project or the Crystallography Open Database and relaxing it with the learned potential PET-OMat"}, "ground_state": {"method": "r²SCAN+rVV10", "program": "our DFT code", "energy_above_hull_meV_per_atom": 8, "magnetic_order": "none"}, "notes_on_the_results": {"notes": ["VASP then ran HSE06 on three of the defect's structures and on the perfect cell, with the atoms held. Those are the states that were stable in r²SCAN or might become so, and the hybrid hasn't tested any other charge. The valence-band top is the perfect cell's highest level, moved by r²SCAN's step from its k-point to the true top, and the gap of 0.9 eV is HSE06's by our DFT code. These values leave out spin–orbit coupling, which narrows the ground state's gap by 0.21 eV.", "A carrier is widely spread in the hybrid. In so small a cell its exchange with itself and the size correction then make its level too deep, so that isn't settled.", "A charge of +2 isn't counted, since its last carriers are probably the band's own, which only so small a cell holds near the defect.", "As the Fermi level rises through the gap, the defect's charge seems to go from +2 to +1, then 0. (+2/+1) isn't settled, and came out 0.02 eV above the valence-band top and 0.92 eV below the conduction-band bottom. (+1/0) is shallow: no deeper state of its electron was found, and a hydrogen-like model with a calculated band mass of 0.073 free-electron masses binds it by under 0.01 eV. No negative state was found to be stable in the gap.", "Counting from the valence-band top, the study from r²SCAN+rVV10's energies, in the same gap, has (+1/0) shallow, under 0.01 eV from the conduction-band bottom by a hydrogen-like model.", "At a charge of +2, with one unpaired electron and 34% of the atoms' spin on one In, it has 4 Sb at 2.90 to 2.98 Å, 5 In at 3.23 to 3.38 Å and 1 Al at 3.32 Å. At a charge of +1, it has 4 Sb at 2.91 to 3.01 Å, 1 Al at 3.16 Å and 5 In at 3.24 to 3.33 Å.", "At a charge of +2 a carrier has a wide orbital, which in so small a cell gains up to 0.07 eV too much by exchange with itself, so it may be bound that much less.", "That near the valence-band top, and at so high a charge, (+2/+1) may not lie in the gap at all, given the error of the correction for the cell's size."]}, "run_times": {"this_property": ["Our DFT code, r²SCAN single point, 2 runs (6 atoms): 7 s (75 k-points) and 12 s (243 k-points) on 4 vCPUs (AMD EPYC).", "Our DFT code, r²SCAN single point with band energies, 3 runs (6 atoms, 147 k-points): from 7 s (bands at 4 k-points) to 18 s (bands at 65 k-points) on 4 vCPUs (AMD EPYC), summing to 33 s.", "Our DFT code, HSE06 single point (6 atoms, 72 k-points): 26 s on 16 vCPUs (AMD EPYC).", "Our DFT code, r²SCAN DFPT Γ-point phonons, permittivity and Born charges with their ground state (6 atoms, 243 k-points, further k-points of its own for the field's response): 49 s on 16 vCPUs (AMD EPYC).", "pydefect, finite-size charge corrections, 24 runs: 2 to 3 s each on 4 vCPUs, summing to 52 s.", "Its runs, timed or not, include those on the perfect crystal, and the semilocal search for the defect's structures."]}}